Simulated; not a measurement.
{"formula": "Dy5Ni2Sb", "space_group": "I4/mcm", "property": "plasma frequency and Fermi velocity", "method": {"name": "r²SCAN", "program": "Our DFT code and BoltzTraP2 26.3.1", "known_error": "In our tests on 28 metals, its plasma frequencies missed the measured ones by 13% in the median and were mostly too high, most of all in the magnets Fe and FeSn, at 1.7 and 2.6 times the measured."}, "notes": ["BoltzTraP2 interpolated the bands from 2555 irreducible k-points. The sums over the Fermi surface are at 300 K, without spin–orbit coupling. The plasma frequency is Drude's, unscreened. All electrons are taken to have one mean free path λ, which isn't calculated. Correlations that make electrons heavier are left out.", "The remaining notes are on the crystal's structure and ground state.", "Dy is calculated as trivalent, with its 4f electrons held in the core, so their moment and levels are left out. Its PAW file is pslibrary's, regenerated with an added f projector that was set by agreement with VASP.", "The ground state's values with spin–orbit coupling are our DFT code's without it, plus the changes that VASP finds in r²SCAN, since our DFT code can't add it with our PAW files that hold 4f electrons in the core."], "structure": {"cell": {"a": 7.632, "c": 13.153}, "sites": [["Dy", "4c", 0, 0, 0], ["Dy", "16l", 0.1564, 0.6564, 0.1361], ["Ni", "8h", 0.3695, 0.8695, 0], ["Sb", "4a", 0, 0, 0.25]], "relaxed_in": "r²SCAN", "starting_structure": "a calculated one from the Materials Project"}, "values": {"plasma_frequency_eV": 2.07, "rms_fermi_velocity_1e5_m_per_s": 2.24, "resistivity_times_mean_free_path_1e-16_ohm_m2": 28.2, "lowest_plasma_frequency_eV": 2.03, "highest_plasma_frequency_eV": 2.15, "resistivity_times_mean_free_path_along_best_axis_1e-16_ohm_m2": 27.5, "resistivity_times_mean_free_path_along_worst_axis_1e-16_ohm_m2": 28.6}, "ground_state": {"method": "r²SCAN", "program": "our DFT code", "energy_above_hull_meV_per_atom": 11, "magnetic_order_without_4f_moments": "none"}, "notes_on_the_results": {"notes": ["The plasma frequency is 2.03 eV in the ab plane and 2.15 along c, with a root mean square of 2.07. On their own k-mesh, these sums have 0.78 states per eV and atom at the Fermi level.", "The resistivity times λ is 28.6 × 10⁻¹⁶ Ω m² in the ab plane and 27.5 along c, with a harmonic mean of 28.2."]}, "run_times": {"this_property": ["Our DFT code, r²SCAN single point with band energies, 13 runs (16 atoms, 5×5×5 k-mesh): from 15 s (bands at 27 k-points) to 81 s (bands at 905 k-points) on 16 vCPUs (AMD EPYC), summing to 9.8 min.", "BoltzTraP2, band interpolation and Boltzmann transport, 6 runs (16 atoms, 9 bands): from 3 s (66 irreducible k-points) to 46 s (2,555 irreducible k-points) on 4 vCPUs (Intel Xeon), summing to 67 s.", "Together these used 2.7 vCPU-hours."]}}